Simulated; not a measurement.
{"formula": "Sr2TaO3N", "space_group": "Immm", "property": "dielectric response", "method": {"name": "r²SCAN perturbation theory, at 0 K", "program": "dft", "known_error": "In our tests against measurements, in r²SCAN, electronic permittivities over 5, in transition metals' compounds, were typically 16% too high (12 crystals)."}, "notes": ["In our tests on crystals that have gaps under 1.5 eV and no Pb or Bi, the electronic permittivity was up to 40% off.", "The indices and the reflectance, at normal incidence, hold well below the gap and above the vibrations, and the polarisability is by Clausius and Mossotti's relation. A single permittivity is a mean over directions, and the single index and the reflectance follow from the mean electronic permittivity. The principal indices are listed lowest first, and the birefringence is their spread.", "Tensors have x along a and y in the plane of a and b, and a Born tensor is that of the atom at its site's listed position, with a row for each direction of the field. An element's sites are numbered in the structure's order.", "The listed frequencies are harmonic, at Γ and transverse, with each degenerate set given once, and a negative one is imaginary. Stability away from Γ wasn't calculated.", "The values leave out spin–orbit coupling."], "caution": "Some of these results are doubtful; see the notes after them.", "values": {"static_permittivity": null, "electronic_permittivity": 5.3, "ionic_permittivity": null, "refractive_index": 2.3, "principal_refractive_indices": [2.084, 2.201, 2.591], "birefringence": 0.508, "reflectance_below_the_gap": 0.156, "electronic_polarisability_Å3_per_formula_unit": 14.5, "static_permittivity_tensor": null, "electronic_permittivity_tensor": [[4.84, 0, 0], [0, 6.71, 0], [0, 0, 4.34]], "born_charges_e": [{"site": "Sr", "mean": 2.44, "tensor": [[2.41, 0, 0], [0, 2.15, 0], [0, 0, 2.75]]}, {"site": "Ta", "mean": 8.19, "tensor": [[7.54, 0, 0], [0, 11.51, 0], [0, 0, 5.53]]}, {"site": "O1", "mean": -3.24, "tensor": [[-5.68, 0, 0], [0, -2.62, 0], [0, 0, -1.42]]}, {"site": "O2", "mean": -2.69, "tensor": [[-1.87, 0, 0], [0, -2.35, 0], [0, 0, -3.86]]}, {"site": "N", "mean": -4.44, "tensor": [[-2.94, 0, 0], [0, -8.51, 0], [0, 0, -1.89]]}], "infrared_active_frequencies_cm-1": [-168, -89, 81, 119, 165, 170, 225, 273, 322, 513, 585, 628], "permittivity_that_each_adds": null, "other_optical_frequencies_cm-1": [98, 106, 203, 249, 277, 622], "highest_polar_longitudinal_frequency_cm-1": 811}, "structure": {"cell": {"a": 4.004, "b": 4.054, "c": 12.662}, "sites": [["Sr", "4i", 0, 0, 0.3547], ["Ta", "2a", 0, 0, 0], ["O", "2b", 0, 0.5, 0.5], ["O", "4i", 0, 0, 0.1605], ["N", "2d", 0.5, 0, 0.5]], "relaxed_in": "r²SCAN", "starting_structure": "a calculated one from the Materials Project"}, "ground_state": {"method": "r²SCAN", "program": "dft", "energy_above_hull_meV_per_atom": 46, "magnetic_order": "none"}, "notes_on_the_results": {"notes": ["The least direct gap is only 1.07 eV in r²SCAN, whose gaps are usually too narrow, so the electronic permittivity and the figures that grow with it may be too large. In our tests r²SCAN's ε∞ was 7% above measurement in GaAs, but 29% in Cu₂O, whose band edge has d states.", "The static permittivity is too unsure to count as a result. A vibration at Γ is imaginary, at 168i cm⁻¹, so in r²SCAN the crystal would distort, unless zero-point motion or heat holds it. The ions' response holds only at a minimum. Moving the atoms along the vibration at 168i cm⁻¹ would lower the space group to Imm2. From the electrons and the real vibrations alone, the static permittivity would be 85.3 along a, 15.6 along b and 16.3 along c, with a mean of 39.1. That leaves out a polar vibration that came out imaginary or at zero, so a real crystal's value may be far higher for a field along that vibration's dipole.", "The lowest optical vibration's kinetic energy is 55% O, 27% Ta and 18% N, and the highest one's 86% O and 13% N.", "By site, the lowest vibration's kinetic energy is 35% O2, 27% Ta, 20% O1 and 18% N.", "The structure's symmetry forbids piezoelectricity.", "The remaining notes are on the crystal's structure and ground state.", "The crystal lies 46 meV per atom above another structure of this formula, one from OQMD in space group Cmcm.", "At its size, the gap in r²SCAN is typically 20 to 40% too narrow, by our tests, and can be under half the real one."]}, "run_times": {"this_property": ["r²SCAN DFPT Γ-point phonons, permittivity and Born charges with their ground state (7 atoms, 240 k-points, further k-points of its own for the field's response): 2.9 min on 4 vCPUs (Intel Xeon 6975P-C)."]}}